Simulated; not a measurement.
{"formula": "LaAg3Ga", "space_group": "Cm", "property": "plasma frequency and Fermi velocity", "method": {"name": "r²SCAN", "program": "The DFT code and BoltzTraP2 26.3.1", "known_error": "In our tests on 28 metals, its plasma frequencies missed the measured ones by 13% in the median and were mostly too high, most of all in the magnets Fe and FeSn, at 1.7 and 2.6 times the measured."}, "notes": ["BoltzTraP2 interpolated the bands from 1430 irreducible k-points. The sums over the Fermi surface are at 300 K, without spin–orbit coupling. The plasma frequency is Drude's, unscreened. All electrons are taken to have one mean free path λ, which isn't calculated. Correlations that make electrons heavier are left out."], "values": {"plasma_frequency_eV": 3.51, "rms_fermi_velocity_1e5_m_per_s": 4.77, "resistivity_times_mean_free_path_1e-16_ohm_m2": 21.3, "lowest_plasma_frequency_eV": 3.16, "highest_plasma_frequency_eV": 4.01, "resistivity_times_mean_free_path_along_best_axis_1e-16_ohm_m2": 17.7, "resistivity_times_mean_free_path_along_worst_axis_1e-16_ohm_m2": 25.3}, "structure": {"cell": {"a": 7.443, "b": 6.546, "c": 5.327, "beta": 123.72}, "sites": [["La", "2a", 0, 0, 0], ["Ag", "2a", 0.331, 0, 0.7781], ["Ag", "4b", 0.4975, 0.21, 0.481], ["Ga", "2a", 0.7007, 0, 0.2667]], "relaxed_in": "r²SCAN", "starting_structure": "a calculated one from the Alexandria database"}, "ground_state": {"method": "r²SCAN", "program": "dft", "energy_above_hull_meV_per_atom": 78, "magnetic_order": "none"}, "notes_on_the_results": {"notes": ["The plasma frequency is 4.01 eV at 2° from the normal to the bc plane, 3.30 at 2° from c and 3.16 along b, with a root mean square of 3.51. On their own k-mesh, these sums have 0.45 states per eV and atom at the Fermi level.", "The resistivity times λ is 17.7 × 10⁻¹⁶ Ω m² at 9° from the normal to the bc plane, 22.4 at 9° from c and 25.3 along b, with a harmonic mean of 21.3."]}, "run_times": {"this_property": ["r²SCAN single point with band energies (5 atoms, 441 k-points, bands at 194 k-points): 27 s on 4 vCPUs (AMD EPYC).", "r²SCAN single point with band energies, 4 runs (5 atoms, 441 k-points): from 12 s (bands at 504 k-points) to 18 s (bands at 1,430 k-points) on 16 vCPUs (AMD EPYC), summing to 58 s.", "BoltzTraP2, band interpolation and Boltzmann transport, 3 runs (5 atoms, 3 bands): from 3 s (194 irreducible k-points) to 9 s (1,430 irreducible k-points) on 4 vCPUs (AMD EPYC), summing to 16 s.", "Together these used 18 vCPU-minutes."]}}